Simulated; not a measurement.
{"formula": "La2Rh2Ag", "space_group": "P4/mbm", "property": "orbital make-up of the electronic states", "method": {"name": "r²SCAN, with Löwdin's projections of the states", "program": "our DFT code", "known_error": "In our tests on 61 crystals, our DFT code and VASP agreed within 0.05 eV on a centre and 1 point on a share nine times in ten, but another choice of orbitals often changes a share by 10 to 60% of itself, and typically moves a centre by 0.1 eV, or by 0.3 for an early metal's d and 0.7 for a metal's p."}, "notes": ["Our DFT code projects the states on free atoms' orbitals, made orthogonal by Löwdin's method, and our own script averages over energy, so counts and shares are approximate.", "A shell's centre is the mean energy of the middle 80% of its filled states, over all its element's atoms, and its marks are the means around their 10% and 90% points. Its count includes its share of the bonds, so a formally empty shell has one too.", "Energies are from the Fermi level, and states are counted down to −12 eV, or −17 for La 5d. A shell may have gaps between its marks, so its centre is a mean and needn't be a level. Weight in a distant band can pull a mark far out, and the centre too.", "Densities of states are of both spins, and are converged to about 5%, except beside narrow peaks and in dips. Those at the Fermi level are averaged over about 0.1 eV, so beside a steep edge they take in its tail.", "The rest of the states lies in shells that aren't named, such as most elements' outer s, or in no orbital, as between the atoms. Most metals' empty p shells aren't projected on, so their neighbours' counts and shares take in part of that weight.", "The d shell of La is wide enough to take in part of the neighbours' states, so its weight in the filled states and at the Fermi level can be too high.", "The f shell of La is empty in the free atom, so its count is mixed in from other states, and its weight in the filled states and at the Fermi level depends much on the projection."], "values": {"filled_shells": {"La 5d": {"electrons_per_atom": 2.1, "centre_eV": -2.42, "lower_mark_eV": -4.3, "upper_mark_eV": -0.6}, "La 4f": {"electrons_per_atom": 0.2, "centre_eV": -1.93, "lower_mark_eV": -3.5, "upper_mark_eV": -0.6}, "Rh 4d": {"electrons_per_atom": 8.4, "centre_eV": -2.18, "lower_mark_eV": -3.3, "upper_mark_eV": -1.1}, "Ag 4d": {"electrons_per_atom": 9.8, "centre_eV": -4.91, "lower_mark_eV": -5.1, "upper_mark_eV": -4.2}}, "states_at_the_fermi_level_per_eV_per_atom": 0.6, "mean_states_per_eV_per_atom_in_ranges_from_the_fermi_level": {"−1.5 to 0 eV": 0.74, "−0.3 to 0 eV": 0.43, "0 to 0.3 eV": 0.63, "0 to 1.5 eV": 0.72}, "shares_at_the_fermi_level_percent": {"La 5d": 44, "Rh 4d": 25, "La 4f": 4, "Ag 4d": 2, "the rest": 24}, "states_at_the_fermi_level_per_eV_per_atom_of_its_element": {"La 5d": 0.66, "La 4f": 0.066, "Rh 4d": 0.38, "Ag 4d": 0.067}}, "structure": {"cell": {"a": 7.646, "c": 3.872}, "sites": [["La", "4g", 0.171, 0.671, 0], ["Rh", "4h", 0.3647, 0.8647, 0.5], ["Ag", "2b", 0, 0, 0.5]], "relaxed_in": "r²SCAN", "starting_structure": "a calculated one, made by putting other elements into a structure from the Materials Project or the Crystallography Open Database and relaxing it with the learned potential PET-OMat"}, "ground_state": {"method": "r²SCAN", "program": "our DFT code", "energy_above_hull_meV_per_atom": 54, "magnetic_order": "none"}, "notes_on_the_results": {"notes": ["Within 1.5 eV of the Fermi level the density of states, per eV and atom and averaged over about 0.1 eV, is highest (1.61) at the lower end of that range. Within 1.5 eV of the Fermi level it is lowest (0.29) at −0.35 eV."]}, "run_times": {"this_property": ["Our DFT code, r²SCAN single point with density of states (10 atoms, 225 k-points, 1,377-point k-mesh for the density of states): 21 s on 16 vCPUs (AMD EPYC)."]}}